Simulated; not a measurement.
{"formula": "LaRu2GeN", "space_group": "Cmcm", "property": "band gap", "method": {"name": "HSE06, without phonons or spin–orbit coupling", "program": "dft", "known_error": "In our tests HSE06 closed several narrow gaps, of up to 0.3 eV, and an optical one of 0.75 eV. A zero can also be false where the real crystal has a lower symmetry."}, "notes": ["The calculation keeps the crystal's symmetry, so it could miss a gap that needs orbitals or charges to order, or atoms to pair."], "structure": {"cell": {"a": 3.956, "b": 11.319, "c": 7.273}, "sites": [["La", "4c", 0, 0.4503, 0.25], ["Ru", "8f", 0, 0.1617, 0.0551], ["Ge", "4c", 0, 0.7286, 0.25], ["N", "4a", 0, 0, 0]], "relaxed_in": "r²SCAN", "starting_structure": "a calculated one from the Alexandria database"}, "values": {"band_gap_eV": 0.0}, "ground_state": {"method": "r²SCAN", "program": "dft", "energy_above_hull_meV_per_atom": 16, "band_gap_eV": 0.0, "magnetic_order": "none"}, "run_times": {"this_property": ["HSE06 single point with band energies (10 atoms, 96 k-points, bands at 9 k-points): 3.0 min on 16 vCPUs (AMD EPYC).", "HSE06 single point (10 atoms, 96 k-points): 62 s on 16 vCPUs (AMD EPYC).", "Together these used 64 vCPU-minutes."]}}